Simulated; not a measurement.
{"formula": "Ba2SiS4", "space_group": "Ama2", "property": "band gap under pressure", "method": {"name": "r²SCAN+rVV10, from cells of slightly less and more volume with the shape and atoms relaxed, at 0 K", "program": "dft", "known_error": "In our tests of r²SCAN on nine mostly stiff crystals without moments, the gap's dE/d ln V was on average 1.0 eV from the measured one and its dE/dP 7 meV per GPa, though a soft crystal's error per GPa can be many times that."}, "notes": ["The remaining notes are on the crystal's structure and ground state.", "The gap in r²SCAN+rVV10 is typically 20 to 30% too narrow, by our tests."], "caution": "Some of these results are doubtful; see the notes after them.", "structure": {"cell": {"a": 10.071, "b": 10.545, "c": 7.379}, "sites": [["Ba", "4a", 0, 0, 0], ["Ba", "4b", 0.25, 0.1798, 0.4483], ["Si", "4b", 0.25, 0.2804, 0.9633], ["S", "4b", 0.25, 0.0994, 0.8344], ["S", "4b", 0.25, 0.4167, 0.7469], ["S", "8c", 0.0751, 0.2939, 0.1256]], "relaxed_in": "r²SCAN+rVV10", "starting_structure": "a calculated one from the Open Quantum Materials Database"}, "values": {"gap_slope_with_pressure_meV_per_GPa": -7.0, "gap_slope_with_log_volume_eV": 0.26, "least_direct_gap_slope_with_log_volume_eV": 1.34, "hydrostatic_bulk_modulus_GPa": 36.4}, "ground_state": {"method": "r²SCAN+rVV10", "program": "dft", "energy_above_hull_meV_per_atom": 71, "band_gap_eV": 3.4, "magnetic_order": "none"}, "notes_on_the_results": {"notes": ["With 2% less and more volume (steps of 0.02 in ln V), and the shape and atoms relaxed, the pressure changes by +0.76 and −0.70 GPa, which is a bulk modulus of 36.4 GPa. Each 1% of volume changes a by 0.35%, b by 0.46% and c by 0.19%.", "The r²SCAN+rVV10 gap changes by −6 meV when squeezed and by +5 meV when stretched, so dE/d ln V is 0.26 eV and dE/dP is −7.0 meV per GPa.", "The least direct gap changes by −29 meV when squeezed and by +25 meV when stretched, so its dE/d ln V is 1.34 eV and its dE/dP is −36.8 meV per GPa.", "A slope of under 1 eV in the volume is within the method's error, so even its sign is unsure.", "The remaining notes are on the crystal's structure and ground state.", "The crystal lies 71 meV per atom above another structure of this formula, one built by analogy with a form of Sr₂SiS₄, in space group P2_1/m.", "Another structure of this formula, one from the Materials Project in space group Pnma, lies 67 meV per atom below the crystal."]}, "run_times": {"this_property": ["r²SCAN+rVV10 relaxation in a fixed cell, 6 runs (14 atoms, 96 k-points): from 9 s (3 steps) to 32 s (5 steps) on 16 vCPUs, summing to 2.0 min.", "r²SCAN+rVV10 single point with band energies, 3 runs (14 atoms, 32 k-points, bands at 25 k-points): 5 to 8 s each on 16 vCPUs, summing to 20 s.", "Together these used 38 vCPU-minutes."]}}